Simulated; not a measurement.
{"subject": "Segregation of P in place of Ir to the metastable form of the coincidence interface of IrAl(110) with O-terminated α-quartz SiO2(0001)", "series": ["Guests in place of Ir at the metastable form of the coincidence interface of IrAl(110) with O-terminated α-quartz SiO2(0001), in which the guest changes", "P in place of Ir at the interfaces of IrAl (CsCl type), in which the other material or the faces that meet changes"], "method": "Plane-wave PAW r²SCAN, at a cutoff of 570 eV, with no spin–orbit coupling, zero-point energy or entropy. The periodic cell has 228 sites and one guest for every 1.27 nm² of the interface, 8.5 Å from its images. Its size is fixed, and its second interface, whose atoms are held, is 12.9 Å away across the IrAl. The learned potential PET-MAD proposed forms at the interface from 61 starts. r²SCAN relaxed 8 of those forms, mostly the likeliest to be lowest. The perfect crystal, in a cell of 128 sites, was searched likewise. Throughout, the perfect crystal included, the guest replaces one Ir atom. It may prefer another sort of site, which isn't compared here. A guest beside a vacancy wasn't tried, and a large one may lie lower there. Nor was it tried on the sites of the SiO2 or inside that, where it may lie lower. Relaxations ran to 0.015 eV/Å, looser than the program's default, on 3 k-points with a Gaussian smearing of 0.25 eV. Each energy is a single point on 19 k-points, at a smearing of 0.15 eV, with a search for lower electronic states, extrapolated to no smearing. In those the program solves a few k-points and interpolates to the rest, which isn't its default, and the search's trials take a coarser mesh. The other cells' meshes are about as dense. The other methods are such single points on r²SCAN's lowest structures, scaled to their own volume of IrAl: PBEsol (510 eV, lengths × 0.9984) and RPBE (510 eV, lengths × 1.0128). Neighbours are an element's atoms up to 1.25 times as far as its nearest. A segregation energy is a form's energy less that of the guest's lowest form in the perfect crystal, so a negative one means that the interface binds it. Whether the guest would dissolve or precipitate isn't tested.", "known_errors": "In our tests on 6 cases at interfaces, twice the area moved the lowest segregation energy by 0.04 eV on average (8% of the mean size, and at most 0.11 eV), and the change in the work of separation by 0.07 eV on average (8% of the mean size, and at most 0.18 eV). Harder searches on other potentials found a form over 0.05 eV lower, in the bulk or at the interface, in none of 20 random cases, and on the faces in 4 of 20. None of those tests had a compound wire or SiO2. Perfect IrAl is barely stable against vacancies, and in r²SCAN slightly unstable. ", "lab_check": "Too few measurements could be compared to pass or fail our segregation energies at interfaces. Against the only one, a loosely measured enthalpy at Al's interface with Al₂O₃, r²SCAN bound the guest too weakly, by 57% of the measured size.", "clean_interface": {"method": "r²SCAN", "surface_cells_of_wire_and_partner": [10, 6], "angle_between_their_shortest_lattice_vectors_deg": 0.0, "wire_strain_percent": 0, "partner_principal_strains_percent": [1.4, -0.6], "wire_thickness_A": 12.9, "partner_thickness_A": 11.5, "wire_atoms_in_a_full_layer": 20, "wire_atoms_added_at_the_interface": 6, "wires_outer_layers": [{"atoms": 6, "spacing_from_the_partners_first_layer_A": 0.52}, {"atoms": 20, "spacing_from_the_partners_first_layer_A": 2.44}], "pairs_across_the_interface": {"Al-O": {"shortest_A": 1.7, "within_2.24_A": {"pairs_per_nm2": 13.4, "mean_A": 1.83}}, "Al-Si": {"shortest_A": 3.05}, "Ir-O": {"shortest_A": 2.27, "within_2.48_A": {"pairs_per_nm2": 0.8, "mean_A": 2.27}}, "Ir-Si": {"shortest_A": 3.68}}, "work_of_separation_J_m2": 6.34, "parted_face": "The faces keep the interface's own arrangement or number of atoms, so they aren't both perfect.", "work_of_adhesion_against_a_perfect_face_J_m2": 5.12, "work_of_parting_one_layer_within_the_wire_J_m2": 3.81, "bonds_that_the_partners_bare_face_formed_A": {"O-O": [1.61, 1.61, 1.61, 1.61, 1.62, 1.62]}, "partner": "Every layer of it has distorted, by 0.19 to 0.88 Å.", "found_by": "learned potentials' searches over translations and the number of the wire's formula units, with the lowest forms relaxed in r²SCAN. The orientation and termination were chosen, and the interface was kept sharp.", "antisites": "The clean interface already has Ir on sites of the crystal's Al (1.3 to 1.4 Å from the plane). Sites here are named by their atoms in the clean cell. So a guest or vacancy in such an atom's place is really on the other sublattice, and its binding includes that antisite's removal, while the other element in its place restores the crystal's order."}, "doubts": ["Some of these results are doubtful; see the notes after them."], "in_the_perfect_crystal": [{"form": "in place of Ir", "r²SCAN": {"site_without_the_guest": {"neighbours": "8 Al at a mean 2.59 Å and 6 Ir at a mean 2.99 Å", "Voronoi_volume_A3": 13.4}, "guest_to_neighbours_A": {"Al": [2.6, 2.6, 2.6, 2.6, 2.6, 2.6, 2.6, 2.6], "Ir": [3.01, 3.01, 3.01, 3.01, 3.01, 3.01]}, "guest_Voronoi_volume_A3": 13.6, "largest_move_of_the_host_A": 0.02, "guest_Bader_charge_e": -1.3}}], "at_the_interface": [{"form": "in place of Ir, 1.4 Å from the plane (the roomiest site)", "such_places_per_nm2": 0.79, "r²SCAN": {"site_without_the_guest": {"neighbours": "6 Ir at a mean 2.69 Å and 5 Al at a mean 2.94 Å", "Voronoi_volume_A3": 17.8}, "guest_to_neighbours_A": {"Ir": [2.42, 2.45, 2.46, 2.47, 2.47, 2.63], "Al": [2.96, 3.0, 3.02, 3.43, 3.47]}, "guest_Voronoi_volume_A3": 17.4, "largest_move_of_the_host_A": 0.82, "guest_Bader_charge_e": -0.04, "segregation_energy_eV": -5.69}}, {"form": "in place of Ir, 1.3 Å from the plane", "such_places_per_nm2": 0.79, "r²SCAN": {"site_without_the_guest": {"neighbours": "1 O at a mean 2.27 Å, 5 Al at a mean 2.98 Å and 6 Ir at a mean 2.72 Å", "Voronoi_volume_A3": 15.5}, "guest_off_that_site_A": 0.49, "guest_to_neighbours_A": {"Ir": [2.33, 2.39, 2.42, 2.44, 2.61], "Al": [2.87, 3.0, 3.09, 3.13, 3.21], "O": [2.9]}, "guest_Voronoi_volume_A3": 15.2, "largest_move_of_the_host_A": 0.29, "guest_Bader_charge_e": 0.08, "segregation_energy_eV": -5.11}}, {"form": "in place of Ir, 1.3 Å from the plane", "such_places_per_nm2": 0.79, "r²SCAN": {"site_without_the_guest": {"neighbours": "5 Al at a mean 2.81 Å, 6 Ir at a mean 2.73 Å and 3 O at a mean 3.49 Å", "Voronoi_volume_A3": 15.0}, "guest_off_that_site_A": 0.42, "guest_to_neighbours_A": {"Ir": [2.38, 2.43, 2.45, 2.47, 2.49, 2.59], "Al": [2.91, 2.92, 3.09, 3.21, 3.26, 3.3]}, "guest_Voronoi_volume_A3": 14.8, "largest_move_of_the_host_A": 0.63, "guest_Bader_charge_e": -0.02, "segregation_energy_eV": -4.96}}, {"form": "in place of Ir, 1.1 Å from the plane", "such_places_per_nm2": 0.79, "r²SCAN": {"site_without_the_guest": {"neighbours": "5 Al at a mean 2.60 Å, 6 Ir at a mean 2.86 Å and 3 O at a mean 3.60 Å", "Voronoi_volume_A3": 15.1}, "guest_off_that_site_A": 0.95, "guest_to_neighbours_A": {"Ir": [2.14, 2.18, 2.31], "Al": [2.48, 2.72, 2.92, 2.99]}, "guest_Voronoi_volume_A3": 15.6, "largest_move_of_the_host_A": 1.03, "guest_Bader_charge_e": -0.05, "segregation_energy_eV": -4.61}}, {"form": "in place of Ir, 1.1 Å from the plane", "such_places_per_nm2": 0.79, "r²SCAN": {"site_without_the_guest": {"neighbours": "6 Al at a mean 2.72 Å, 6 Ir at a mean 2.88 Å and 3 O at a mean 3.78 Å", "Voronoi_volume_A3": 15.4}, "guest_off_that_site_A": 0.74, "guest_to_neighbours_A": {"Ir": [2.16, 2.18, 2.38], "Al": [2.56, 2.66, 2.76, 3.18]}, "guest_Voronoi_volume_A3": 15.6, "largest_move_of_the_host_A": 0.87, "guest_Bader_charge_e": -0.22, "segregation_energy_eV": -4.27}}, {"form": "off its site, 0.2 Å from the plane, with one Ir site left empty 2.0 Å away", "such_places_per_nm2": 0.79, "r²SCAN": {"site_without_the_guest": {"neighbours": "6 Al at a mean 2.61 Å, 5 Ir at a mean 2.91 Å and 3 O at a mean 3.71 Å", "Voronoi_volume_A3": 16.1}, "guest_off_that_site_A": 1.98, "guest_to_neighbours_A": {"Ir": [2.13, 2.24], "Al": [2.81, 3.35, 3.4, 3.41]}, "guest_Voronoi_volume_A3": 21.1, "largest_move_of_the_host_A": 0.72, "guest_Bader_charge_e": 0.2, "segregation_energy_eV": -4.13}}, {"form": "in place of Ir, 1.4 Å from the plane (the tightest site)", "such_places_per_nm2": 0.79, "r²SCAN": {"site_without_the_guest": {"neighbours": "6 Al at a mean 2.54 Å, 5 Ir at a mean 2.91 Å and 3 O at a mean 3.63 Å", "Voronoi_volume_A3": 14.6}, "guest_off_that_site_A": 0.62, "guest_to_neighbours_A": {"Ir": [2.26, 2.37], "Al": [2.42, 2.49, 2.6, 2.77, 2.97]}, "guest_Voronoi_volume_A3": 16.5, "largest_move_of_the_host_A": 0.79, "guest_Bader_charge_e": -0.78, "segregation_energy_eV": -2.9}}], "lowest_form": {"segregation_energy_eV": {"r²SCAN": -5.69, "PBEsol": -5.11, "RPBE": -4.88}, "agreement": "The methods agree on the sign. In r²SCAN, PBEsol and RPBE the interface binds the guest. They span 0.81 eV, or 14% of the largest."}, "cohesion": {"method": "The cell is parted between its two materials by 13 Å of vacuum, with a dipole correction, and relaxed. The change in the work of separation is the guest's energy on the faces less that in its lowest form at the interface (Rice and Wang's measure), so a positive one strengthens it and a negative one embrittles it. This is ideal brittle parting, with no plasticity, and it matters only as far as the guest gathers there. r²SCAN relaxed 5 of the potential's forms on the faces. The two materials stay joined at the cell's second interface.", "lab_check": "This sort missed its lab check, of the sign of a guest's effect on adhesion. With the guest in the lowest form that counted on either face, r²SCAN (in some cases r²SCAN+rVV10) had the right sign in 12 of 13 cases where it lowers a measured adhesion, and in 6 of 11 where it raises one (3 of 11 before we found values on oxides' faces unsound, and stopped counting them). With the guest kept on the wire's face those were 9 of 13 and 9 of 11. Most of the measurements are loose, and a bare face can be far more reactive than a real one.", "doubts": ["The bare oxygen-rich face is far more reactive than a real one, and the lowest way of pairing its oxygens wasn't searched for.", "Some of these results are doubtful; see the notes after them."], "with_the_guest_on_the_face_of_the_wire": {"form": "in place of Ir, 1.1 Å beneath the outermost plane of the face of IrAl, though open to the vacuum", "r²SCAN": {"site_without_the_guest": {"neighbours": "6 Al at a mean 2.54 Å and 6 Ir at a mean 2.86 Å", "Voronoi_volume_A3": 13.6}, "guest_off_that_site_A": 1.23, "guest_to_neighbours_A": {"Ir": [2.17, 2.22, 2.42], "Al": [2.46, 3.06]}, "largest_move_of_the_host_A": 3.26, "guest_Bader_charge_e": -0.02, "change_in_work_function_eV": 0.16, "segregation_energy_eV": -5.36}, "change_in_work_of_separation_eV_per_guest": {"r²SCAN": 0.33, "PBEsol": 0.39, "RPBE": 0.23}, "at_this_coverage": {"r²SCAN": {"J_m2": 0.04, "percent_of_the_clean_work": 0.7}}, "agreement": "The methods agree on the sign. In r²SCAN, PBEsol and RPBE it raises the work of this parting, which may not be the easiest. They span 0.16 eV, or 41% of the largest."}, "with_the_guest_on_the_face_of_the_other_material": "No value is given. That parting may be the easier one.", "notes_on_the_results": {"doubts": ["A form that counts on the faces moves three or more of the host's atoms by over 0.6 Å in this narrow cell, so its energy may depend on the coverage. ", "In r²SCAN, on the faces, the cell without the guest is magnetic, which may be an artefact.", "The clean IrAl parts more easily within itself, so this isn't where the joint would break, and its own atoms may also gain by staying on the other face.", "So its faces are metastable, and the value of a guest that disturbs them is unsure by up to about 3.0 eV."]}}, "structure": {"about": "The lowest form at the interface, relaxed in r²SCAN, in Å, from the guest outwards. The interface is normal to z.", "cell": [[0.0, 8.467, 0.0], [-14.968, 0.0, 0.0], [-0.596, -0.987, 24.381]], "atoms": "P 0.00 0.00 0.00; Ir 1.33 2.02 0.02; Ir 1.31 -0.07 -2.07; Ir -1.59 1.88 -0.03; Ir 1.31 -2.09 0.00; Ir -1.66 -1.83 0.10; Ir -1.61 -0.05 -2.08; Al -0.14 2.10 -2.08; Al -0.19 -2.22 -2.02; Al 2.93 -0.20 0.71; Al -3.33 0.04 0.86; Al 0.88 -2.49 2.26; O 2.74 0.33 2.53; O -2.96 0.66 2.59; Al 2.82 2.06 -2.03; O 1.17 -1.53 3.61; Al 2.85 -2.16 -2.05; Al -0.29 4.08 0.62; Al -0.14 -0.06 -4.14; Al 2.97 2.07 2.04; Al -3.15 2.04 -1.95; Al -3.10 -2.15 -1.95; Si 2.07 -0.24 3.93; Al -2.97 2.62 2.30; Ir 4.26 1.97 -0.03; O 1.18 0.96 4.53; O 0.11 -4.05 2.54; Ir 4.31 -0.05 -2.11; O -1.73 2.80 3.53; Ir 1.37 2.05 -4.18; Ir 4.38 -2.09 -0.04; Ir 1.35 4.19 -2.05; Ir 1.36 -2.18 -4.17; Ir -1.63 2.05 -4.17; Ir -1.63 4.16 -2.10; Ir -1.63 -2.18 -4.16; Ir -4.58 -2.07 0.06; Al 2.86 -0.06 -4.17; Ir -4.63 -0.04 -2.04; Si -3.15 -0.25 3.97; Al 2.89 -4.22 0.08; Ir -4.68 2.07 0.16; Ir -2.86 -4.23 0.36; Al -3.14 -0.06 -4.09; Al -3.73 -2.87 2.27; O -1.86 -0.66 4.89; O -3.81 -1.63 3.48; Si -0.67 3.90 3.93; O 3.48 2.99 3.38; O -1.36 -3.22 4.52; Al 5.83 0.00 0.09; Al -0.13 4.17 -4.15; O 3.24 -0.64 4.96; O 0.46 3.41 4.99; Si 1.04 2.07 5.69; Si -1.43 -2.05 5.63; Al -6.26 -0.24 0.75; Ir 4.35 2.06 -4.18; O -4.07 0.74 4.87; Ir 4.38 4.19 -2.05; Ir 1.37 -0.08 -6.26; Ir 4.35 -2.19 -4.19; Ir -1.64 -0.06 -6.24; Al 5.84 2.05 -2.05; Al 2.85 4.17 -4.13; Ir -4.59 4.18 -2.03; Ir -4.62 2.06 -4.14; Al 5.84 -2.14 -2.07; Ir -4.61 -2.18 -4.14; O 0.01 -1.84 6.33; O -4.12 4.08 3.17; Al -0.12 2.06 -6.30; O 3.89 -3.11 4.39; Al -3.12 4.17 -4.12; Al 5.89 -2.35 1.99; Al -0.14 -2.18 -6.30; Al -6.10 2.06 -1.99; Al -6.09 -2.16 -2.01; Al -6.37 1.99 2.09; O 0.02 1.56 6.84; Si 3.69 -2.06 5.60; Ir 5.80 4.11 0.36; O -6.64 0.26 2.59; Al 5.85 -0.06 -4.12; O 2.50 2.32 6.34; O 6.27 -1.31 3.29; Al 2.85 2.05 -6.31; Si 4.62 4.03 3.83; Al 2.87 -2.18 -6.31; Al -3.13 2.06 -6.29; Al -3.11 -2.17 -6.26; O 5.57 -4.00 2.58; Al -6.10 -0.06 -4.11; O -2.56 2.07 6.60; Al -6.12 -4.19 0.14; Si -4.05 1.84 6.05; O 2.53 -2.60 6.60; Ir 7.30 -2.13 -0.06; Ir 4.35 -0.06 -6.26; Ir 7.36 2.02 -0.02; Ir 7.36 -0.05 -2.08; Ir 1.37 4.17 -6.26; O -2.47 -2.52 6.79; Ir -1.62 4.17 -6.24; Ir -4.61 -0.06 -6.21; Si 1.13 -2.38 7.36; O -6.38 2.86 3.56; Si -5.35 3.86 4.25; O 6.45 1.08 4.34; O -4.64 3.26 5.56; Si -1.36 1.79 7.64; Si 7.29 -0.21 3.81; O 5.61 3.48 4.99; Al 5.86 4.17 -4.14; O -6.11 -3.24 4.62; Al -0.14 -0.06 -8.33; O 5.06 -1.84 6.40; Si 3.65 1.75 7.33; O -4.95 -1.83 6.52; O 5.05 1.50 6.57; Al -6.11 4.17 -4.08; O -6.80 -0.74 5.05; Si 6.18 2.09 5.57; O 3.22 0.32 7.95; Ir 7.31 4.18 -2.02; O -1.72 0.46 8.48; Ir 4.36 4.15 -6.26; Ir 7.36 2.05 -4.15; Ir 1.39 2.04 -8.35; Ir 7.36 -2.19 -4.16; O 1.27 -1.30 8.55; Ir -1.64 2.08 -8.34; Ir 1.37 -2.20 -8.38; Ir -1.61 -2.19 -8.35; Ir -4.63 4.17 -6.22; Si -6.33 -2.11 5.75; Si -3.86 -2.34 7.58; Al 5.86 2.06 -6.28; Al 5.84 -2.18 -6.28; O 0.69 -3.79 8.01; O -5.05 1.34 7.22; Al 2.87 -0.08 -8.46; Al -3.11 -0.08 -8.39; Al -6.11 2.06 -6.26; Al -6.11 -2.17 -6.27; O -1.25 3.04 8.64; Al -0.10 4.13 -8.45; Si 2.28 -0.21 9.16; O -3.73 -1.22 8.73; Ir 7.35 -0.07 -6.22; Ir 4.36 2.03 -8.38; Ir 4.36 -2.18 -8.35; Ir -4.61 -2.16 -8.29; Ir -4.62 2.05 -8.34; O 3.82 2.80 8.55; Al 2.90 4.16 -8.40; Al -3.14 4.18 -8.31; Si -2.80 -0.17 9.50; O 1.50 1.05 9.77; Si 6.09 -2.41 7.51; O -7.42 2.34 6.41; O -4.37 -3.70 8.31; Si -0.20 -4.35 9.24; Si -6.52 1.85 7.65; Al 5.88 -0.09 -8.37; Al -6.11 -0.06 -8.31; Ir 1.22 0.13 -10.34; O -7.42 -2.59 6.85; O -1.00 -3.13 9.91; Ir -1.56 0.13 -10.32; Ir 7.36 4.17 -6.22; O 5.61 -3.85 8.04; Al -0.10 -2.30 -10.50; O 6.13 -1.41 8.78; O 3.15 -0.86 10.34; O -3.78 0.96 10.12; O 0.72 3.42 10.36; O -2.06 -0.90 10.72; O 3.70 -3.34 9.81; Al 5.87 4.17 -8.36; O -7.22 0.58 8.34; Al -6.11 4.15 -8.34; Si 0.88 1.92 10.96; O -6.36 3.06 8.71; Si 4.66 -4.46 9.20; Al -3.21 2.05 -10.58; Al 2.90 1.97 -10.70; Ir 7.36 2.06 -8.32; Ir 4.47 -0.01 -10.39; Ir 1.48 4.23 -10.39; Al 2.81 -2.08 -10.77; Ir 7.35 -2.18 -8.34; Ir -4.68 0.05 -10.32; Ir -1.76 4.33 -10.33; O -0.50 1.30 11.45; Al -0.49 2.24 -11.31; Si -1.64 -2.38 11.18; Si -5.38 -4.34 9.40; Si 6.90 -0.18 9.46; Si 3.36 -2.31 11.02; O 5.87 0.83 10.18; Al -3.38 -1.98 -11.28; O -4.50 3.41 10.56; O -0.02 -1.22 -11.92; Ir -4.58 4.41 -10.30; Ir 4.49 4.41 -10.34; Si -4.05 2.05 11.26; Al 5.82 2.09 -10.54; O 5.60 3.44 10.40; Al -6.14 -2.15 -10.46; O -6.34 -3.23 10.09; O 2.12 -2.82 11.88; O -2.87 -3.22 11.78; O -2.22 2.98 -12.02; O 2.43 3.00 -12.08; Ir 7.45 0.17 -10.32; O -7.03 -0.74 10.59; Si 5.81 2.07 11.22; Al 6.10 -2.09 -11.10; Al -6.17 2.21 -11.12; O 4.62 -2.14 12.06; O -4.58 2.59 -11.99; Si -6.58 -2.13 11.24; O -5.22 -1.98 12.12; Ir 7.39 4.28 -10.32; O 5.22 2.81 -12.08; O -7.10 -1.60 -11.99; O 7.18 2.16 12.09"}, "notes_on_the_results": {"doubts": ["The clean interface is only metastable. ", "In r²SCAN, at the interface, the cell without the guest is magnetic, which may be an artefact."]}, "run_times": ["relaxations with the learned potential PET-MAD, which propose the guest's sites, 3 runs (128 to 228 atoms): 65 to 809 s each on 16 vCPUs (AMD EPYC, Intel Xeon).", "r²SCAN relaxation, 2 runs (128 atoms): 139 to 311 s each on 8 vCPUs (AMD EPYC).", "r²SCAN single point, with a search for lower electronic states, in the DFT code, 4 runs (128 to 228 atoms): 34 to 249 s each on one H200.", "PBEsol stresses of the perfect crystal, for its lattice, in the DFT code (2 atoms): 8 s on 16 vCPUs (AMD EPYC).", "PBEsol single point, with a search for lower electronic states, in the DFT code, 2 runs (128 atoms): 94 to 143 s each on 16 vCPUs (AMD EPYC, Intel Xeon).", "RPBE stresses of the perfect crystal, for its lattice, in the DFT code (2 atoms): 8 s on 16 vCPUs (AMD EPYC).", "RPBE single point, with a search for lower electronic states, in the DFT code (128 atoms): 127 s on 16 vCPUs (AMD EPYC).", "RPBE single point, with a search for lower electronic states, in the DFT code, 3 runs (128 to 228 atoms): 27 to 86 s each on one H200.", "r²SCAN relaxation, 2 runs (228 atoms): 20 to 34 s each on one H200.", "r²SCAN relaxation, 8 runs (228 atoms): 233 to 641 s each on 16 vCPUs (AMD EPYC, Intel Xeon).", "r²SCAN relaxation, 16 runs (228 atoms): 18 to 41 s each on one H100.", "r²SCAN single point, with a search for lower electronic states, in the DFT code, 10 runs (228 atoms): 55 to 198 s each on one H100.", "PBEsol single point, with a search for lower electronic states, in the DFT code, 3 runs (228 atoms): 28 to 66 s each on one H100.", "PBEsol single point, with a search for lower electronic states, in the DFT code, 2 runs (228 atoms): 28 to 55 s each on one H200.", "RPBE single point, with a search for lower electronic states, in the DFT code, 3 runs (228 atoms): 29 to 60 s each on one H100."]}